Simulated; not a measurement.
{"formula": "MnPd2Cu3", "space_group": "Fddd", "property": "magnetic ground state among collinear orders", "method": {"name": "r²SCAN", "program": "dft", "known_error": "On metals of V to Ni other than oxides and halides in our tests, it told rightly whether a magnet has a net moment or is an antiferromagnet in 82 of 96, made strong magnets' net moments 14% too large on average, and gave moments to 13 of 22 that have no magnetic order. Its competing phases and elements may have used any of our builds. Put on one zero, their energies agreed within 0.13 meV per atom in nine of ten, but about one magnetic run in fifty ended in another state."}, "notes": ["The moments are spins alone, and a site's is that within a sphere whose radius is about 0.4 of its atom's shortest bond.", "A label such as Cu1 counts that element's sites, in the structure's order.", "The crystal's relaxation began in space group C2/c with 12 atoms in the primitive cell, and ended within 0.03 Å of the higher symmetry of space group Fddd.", "Plain r²SCAN's moments in the antiferromagnetic metals that we tested were about right where the measured ones are large, but 1 to 2 μB too high where those are about 2 μB or less. Plain r²SCAN also gives moments, small or large, to many metals that have no magnetic order."], "caution": "Some of these results are doubtful; see the notes after them.", "structure": {"origin_choice": 2, "cell": {"a": 5.279, "b": 7.651, "c": 15.734}, "sites": [["Mn", "8a", 0.125, 0.125, 0.125], ["Pd", "16g", 0.125, 0.125, 0.2983], ["Cu", "8b", 0.125, 0.125, 0.625], ["Cu", "16g", 0.125, 0.125, 0.4646]], "relaxed_in": "r²SCAN", "starting_structure": "a calculated one from the Alexandria database"}, "values": {"magnetic_order": "antiferromagnetic", "kind_of_order_is_decided_in_this_method": true, "net_moment_μB_per_formula_unit": 0.0, "site_moments_μB": {"Mn": [4.03, -4.03], "Pd": [0.04, -0.04], "Cu1": [0.04, -0.04]}, "list_of_orders": [{"order": "the ground state's order (spins opposed in all of the Mn–Mn pairs at 4.56 Å and none at 4.58 Å)", "energy_meV_per_magnetic_atom": -75}, {"order": "spins opposed in none of the Mn–Mn pairs at 4.56 Å and all at 4.58 Å", "energy_meV_per_magnetic_atom": -73}, {"order": "spins opposed in half of the Mn–Mn pairs at 4.56 Å and half at 4.58 Å", "energy_meV_per_magnetic_atom": -47}, {"order": "spins opposed in all of the Mn–Mn pairs at 4.56 Å and all at 4.58 Å", "energy_meV_per_magnetic_atom": -44}, {"order": "parallel spins", "energy_meV_per_magnetic_atom": 0}]}, "ground_state": {"method": "r²SCAN", "program": "dft", "energy_above_hull_meV_per_atom": 55}, "notes_on_the_results": {"notes": ["By their coarse meshes of k-points, the list's energies can be several meV off.", "Spins are opposed in half of the Mn–Mn pairs at 4.57 Å and in all at 4.65 Å. The spins form alternating (1 0 −1) layers, 2.5 Å apart.", "This is the lowest state found from ten collinear starts. The list's distances and energies, per Mn, are from rougher runs with fewer k-points, on the structure relaxed from parallel spins. With the two compared states relaxed and with the full k-points, this state lies 68 meV per Mn below parallel spins. The list leaves out further states, from −38 up."]}}